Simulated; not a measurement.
{"formula": "CoMn5(PO4)6", "space_group": "P1", "property": "electric field gradients and quadrupole couplings", "method": {"name": "r²SCAN+U (U = 2.3 eV on Co and 1.7 eV on Mn)", "program": "dft", "known_error": "In our tests on 74 crystals, none a known magnet or with a U, 83 quadrupole couplings lay typically 10% from the measured ones, but small ones can be far off, and in four salts with nearly degenerate d orbitals Fe's Mössbauer splittings were mostly 1.6 to 3 times too large."}, "notes": ["The gradients are for atoms at rest. Vzz is the tensor's principal value of largest size. A coupling is the size of eQVzz/h, for the isotope's tabulated quadrupole moment Q (Stone, IAEA, INDC(NDS)-0833, 2021). A site's number counts its element's sites in the structure's order.", "The gradients are those of the magnetic state, whose order, uneven filling of the orbitals or slight distortion can give a site a gradient or an asymmetry that the structure's symmetry forbids. Where it makes a site's atoms differ, the largest is given. An NQR line leaves out the hyperfine field of that order, which would split it.", "The remaining notes are on the crystal's structure and ground state.", "In our tests on oxides, the gap in r²SCAN with a U missed measured ones by 0.5 eV on average, and was about as often too wide as too narrow.", "r²SCAN+U can choose the wrong magnetic order, or give one to a crystal that really has none.", "With a U, an order of the d orbitals can distort a crystal far more than it really does."], "caution": "Some of these results are doubtful; see the notes after them.", "structure": {"cell": {"a": 8.387, "b": 8.428, "c": 8.469, "alpha": 60.33, "beta": 60.34, "gamma": 89.55}, "sites": [["Co", "1a", 0, 0, 0], ["Mn", "1a", 0.3645, 0.7888, 0.4191], ["Mn", "1a", 0.4286, 0.1397, 0.7182], ["Mn", "1a", 0.5051, 0.501, 0.9963], ["Mn", "1a", 0.8637, 0.2847, 0.4247], ["Mn", "1a", 0.9378, 0.6453, 0.7103], ["P", "1a", 0.1787, 0.3894, 0.9304], ["P", "1a", 0.183, 0.6796, 0.2106], ["P", "1a", 0.1913, 0.1093, 0.4922], ["P", "1a", 0.6824, 0.8912, 0.5054], ["P", "1a", 0.6845, 0.6009, 0.2115], ["P", "1a", 0.6872, 0.1909, 0.9108], ["O", "1a", 0.0009, 0.1432, 0.5254], ["O", "1a", 0.002, 0.5199, 0.3272], ["O", "1a", 0.151, 0.5514, 0.7639], ["O", "1a", 0.1673, 0.6898, 0.3945], ["O", "1a", 0.1777, 0.9157, 0.5127], ["O", "1a", 0.1959, 0.8746, 0.0343], ["O", "1a", 0.2013, 0.2266, 0.8945], ["O", "1a", 0.2076, 0.089, 0.673], ["O", "1a", 0.3664, 0.4573, 0.9012], ["O", "1a", 0.3709, 0.2708, 0.2724], ["O", "1a", 0.3711, 0.6452, 0.0862], ["O", "1a", 0.4966, 0.8429, 0.5268], ["O", "1a", 0.4997, 0.6303, 0.3479], ["O", "1a", 0.5055, 0.032, 0.1139], ["O", "1a", 0.6742, 0.0593, 0.5381], ["O", "1a", 0.6765, 0.4017, 0.383], ["O", "1a", 0.6815, 0.2196, 0.7171], ["O", "1a", 0.69, 0.5812, 0.0352], ["O", "1a", 0.6906, 0.7233, 0.6953], ["O", "1a", 0.6955, 0.387, 0.8873], ["O", "1a", 0.8656, 0.9403, 0.2957], ["O", "1a", 0.8681, 0.7601, 0.0798], ["O", "1a", 0.8742, 0.1603, 0.8882], ["O", "1a", 0.9982, 0.3156, 0.1583]], "relaxed_in": "r²SCAN+U (U = 2.3 eV on Co and 1.7 eV on Mn)", "starting_structure": "a calculated one from the Materials Project"}, "values": {"sites": {"Co": {"Vzz_1e21_V_per_m2": -17.5, "asymmetry": 0.97, "isotope": "59Co", "quadrupole_coupling_size_MHz": 177, "highest_NQR_line_MHz": 34.1}, "Mn1": {"Vzz_1e21_V_per_m2": -8.48, "asymmetry": 0.67, "isotope": "55Mn", "quadrupole_coupling_size_MHz": 67.6, "highest_NQR_line_MHz": 18.9}, "Mn2": {"Vzz_1e21_V_per_m2": -4.44, "asymmetry": 0.52, "isotope": "55Mn", "quadrupole_coupling_size_MHz": 35.4, "highest_NQR_line_MHz": 10.1}, "Mn3": {"Vzz_1e21_V_per_m2": 1.66, "asymmetry": 0.4, "isotope": "55Mn", "quadrupole_coupling_size_MHz": 13.2, "highest_NQR_line_MHz": 3.85}, "Mn4": {"Vzz_1e21_V_per_m2": -1.88, "asymmetry": 0.54, "isotope": "55Mn", "quadrupole_coupling_size_MHz": 15.0, "highest_NQR_line_MHz": 4.28}, "Mn5": {"Vzz_1e21_V_per_m2": -4.5, "asymmetry": 0.53, "isotope": "55Mn", "quadrupole_coupling_size_MHz": 35.9, "highest_NQR_line_MHz": 10.2}, "P1": {"Vzz_1e21_V_per_m2": 1.97, "asymmetry": 0.7}, "P2": {"Vzz_1e21_V_per_m2": 1.42, "asymmetry": 0.48}, "P3": {"Vzz_1e21_V_per_m2": -1.5, "asymmetry": 0.78}, "P4": {"Vzz_1e21_V_per_m2": 2.0, "asymmetry": 0.75}, "P5": {"Vzz_1e21_V_per_m2": 1.57, "asymmetry": 0.9}, "P6": {"Vzz_1e21_V_per_m2": -2.47, "asymmetry": 0.69}, "O1": {"Vzz_1e21_V_per_m2": 12.2, "asymmetry": 0.28, "isotope": "17O", "quadrupole_coupling_size_MHz": 7.58, "highest_NQR_line_MHz": 2.24}, "O2": {"Vzz_1e21_V_per_m2": 12.5, "asymmetry": 0.22, "isotope": "17O", "quadrupole_coupling_size_MHz": 7.75, "highest_NQR_line_MHz": 2.3}, "O3": {"Vzz_1e21_V_per_m2": 9.52, "asymmetry": 0.52, "isotope": "17O", "quadrupole_coupling_size_MHz": 5.89, "highest_NQR_line_MHz": 1.69}, "O4": {"Vzz_1e21_V_per_m2": 9.75, "asymmetry": 0.83, "isotope": "17O", "quadrupole_coupling_size_MHz": 6.03, "highest_NQR_line_MHz": 1.64}, "O5": {"Vzz_1e21_V_per_m2": 10.1, "asymmetry": 0.88, "isotope": "17O", "quadrupole_coupling_size_MHz": 6.27, "highest_NQR_line_MHz": 1.69}, "O6": {"Vzz_1e21_V_per_m2": 9.45, "asymmetry": 0.74, "isotope": "17O", "quadrupole_coupling_size_MHz": 5.85, "highest_NQR_line_MHz": 1.62}, "O7": {"Vzz_1e21_V_per_m2": 9.2, "asymmetry": 0.77, "isotope": "17O", "quadrupole_coupling_size_MHz": 5.69, "highest_NQR_line_MHz": 1.57}, "O8": {"Vzz_1e21_V_per_m2": 9.41, "asymmetry": 0.73, "isotope": "17O", "quadrupole_coupling_size_MHz": 5.83, "highest_NQR_line_MHz": 1.61}, "O9": {"Vzz_1e21_V_per_m2": 12.5, "asymmetry": 0.27, "isotope": "17O", "quadrupole_coupling_size_MHz": 7.71, "highest_NQR_line_MHz": 2.28}, "O10": {"Vzz_1e21_V_per_m2": 12.7, "asymmetry": 0.23, "isotope": "17O", "quadrupole_coupling_size_MHz": 7.84, "highest_NQR_line_MHz": 2.33}, "O11": {"Vzz_1e21_V_per_m2": 12.3, "asymmetry": 0.29, "isotope": "17O", "quadrupole_coupling_size_MHz": 7.59, "highest_NQR_line_MHz": 2.24}, "O12": {"Vzz_1e21_V_per_m2": 10.6, "asymmetry": 0.22, "isotope": "17O", "quadrupole_coupling_size_MHz": 6.59, "highest_NQR_line_MHz": 1.96}, "O13": {"Vzz_1e21_V_per_m2": 11.3, "asymmetry": 0.23, "isotope": "17O", "quadrupole_coupling_size_MHz": 6.98, "highest_NQR_line_MHz": 2.07}, "O14": {"Vzz_1e21_V_per_m2": 9.2, "asymmetry": 0.22, "isotope": "17O", "quadrupole_coupling_size_MHz": 5.69, "highest_NQR_line_MHz": 1.69}, "O15": {"Vzz_1e21_V_per_m2": -10.4, "asymmetry": 0.95, "isotope": "17O", "quadrupole_coupling_size_MHz": 6.46, "highest_NQR_line_MHz": 1.72}, "O16": {"Vzz_1e21_V_per_m2": 10.3, "asymmetry": 0.97, "isotope": "17O", "quadrupole_coupling_size_MHz": 6.4, "highest_NQR_line_MHz": 1.7}, "O17": {"Vzz_1e21_V_per_m2": -10.1, "asymmetry": 1.0, "isotope": "17O", "quadrupole_coupling_size_MHz": 6.27, "highest_NQR_line_MHz": 1.66}, "O18": {"Vzz_1e21_V_per_m2": 10.3, "asymmetry": 0.96, "isotope": "17O", "quadrupole_coupling_size_MHz": 6.39, "highest_NQR_line_MHz": 1.7}, "O19": {"Vzz_1e21_V_per_m2": -10.4, "asymmetry": 0.98, "isotope": "17O", "quadrupole_coupling_size_MHz": 6.43, "highest_NQR_line_MHz": 1.71}, "O20": {"Vzz_1e21_V_per_m2": -10.0, "asymmetry": 0.99, "isotope": "17O", "quadrupole_coupling_size_MHz": 6.21, "highest_NQR_line_MHz": 1.65}, "O21": {"Vzz_1e21_V_per_m2": 10.2, "asymmetry": 0.22, "isotope": "17O", "quadrupole_coupling_size_MHz": 6.33, "highest_NQR_line_MHz": 1.88}, "O22": {"Vzz_1e21_V_per_m2": 10.1, "asymmetry": 0.02, "isotope": "17O", "quadrupole_coupling_size_MHz": 6.25, "highest_NQR_line_MHz": 1.87}, "O23": {"Vzz_1e21_V_per_m2": 10.2, "asymmetry": 0.07, "isotope": "17O", "quadrupole_coupling_size_MHz": 6.3, "highest_NQR_line_MHz": 1.89}, "O24": {"Vzz_1e21_V_per_m2": 12.4, "asymmetry": 0.26, "isotope": "17O", "quadrupole_coupling_size_MHz": 7.68, "highest_NQR_line_MHz": 2.27}}}, "ground_state": {"method": "r²SCAN+U", "program": "dft", "energy_above_hull_meV_per_atom": 58, "magnetic_order": "ferrimagnetic", "kind_of_order_is_decided_in_this_method": false}, "notes_on_the_results": {"notes": ["By Löwdin's projections, Co's d orbitals hold 6.79 electrons, and dxy + dx²−y² − (dxz + dyz)/2 − dz² is −0.60, with z along the axis of Vzz. These counts move charge from anions to cations, so they compare only between sites with like neighbours, and to about 0.03 electron. A positive imbalance makes Vzz more positive, but uneven p orbitals, which aren't counted, often outweigh it.", "Where the asymmetry is near 1, Vzz's sign and axis say little.", "The remaining notes are on the crystal's structure and ground state.", "The crystal's relaxation began in space group R3 with 36 atoms in the primitive cell, and didn't keep that symmetry.", "The electrons with a U may settle in several states, and this is the lowest that a search found in this cell."]}, "run_times": {"this_property": ["r²SCAN+U single point with electric field gradients (36 atoms, 5×5×5 k-mesh, spin-polarised): 3.8 min on 16 vCPUs (AMD EPYC).", "r²SCAN+U single point (36 atoms, 5×5×5 k-mesh, spin-polarised): 4.7 min on 16 vCPUs (AMD EPYC).", "Together these used 2.3 vCPU-hours."]}}